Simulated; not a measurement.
{"film": "amorphous InGaZnO₄", "defect": "one added H", "series": "Added H atoms in amorphous InGaZnO₄, from site to site", "method": "Plane-wave PAW DFT in our DFT code, at the one k-point (¼, ¼, ¼) and at the film's own fixed lattice. r²SCAN found the structures, with the middle of a smooth cutoff at 330 eV in the searches and then at 540 eV. HSE06, DD-PBE0 and HISS are single points at those structures, at 510 eV. DD-PBE0 has 1/ε∞ = 0.276 of exact exchange, by the film's calculated ε∞, and HISS is a double range-separated hybrid. An even number of electrons was relaxed without spin, and then tested for a lower magnetic state in r²SCAN, but in the hybrids only at saddles with a narrow gap. \"HSE06, relaxed\" is no single point, but has each structure converged again in HSE06. At each charge DFT relaxed starting structures about the site, and for a full shell that stayed there a learned potential proposed more. The lowest form at the site was taken, which needn't be the lowest in the cell. Where hops were searched, it then settled, step by step, into any lower minimum that it reaches with its electrons kept, either over less than 0.2 eV or, if that minimum is no hop away, by a way no higher than its lowest hop. Values are for the settled form unless they say otherwise. H was searched throughout one sphere, of radius 3.5 Å about an O, so its forms lie at different places. At +1 it's a hydroxyl. At −1 it was searched as H⁻ on metal, and separately as a hydroxyl beside two electrons that metals trap within 4.2 Å of the H, and a level takes the lower of those in each method unless it says otherwise. That second search mostly began by drawing two metals together as the O between them made way. It had no learned potential, hops or settling, so how fast its form arises is unknown, and charge 0 wasn't started from it. A hop moves an O or H by over 1.5 Å to another site, or changes what an H is bonded to. It keeps any trapped electrons at every minimum and saddle on its way, and in r²SCAN has a barrier back of at least 0.15 eV. Its barrier is r²SCAN's highest saddle over the start, with no zero-point energy or correction for images. Where it has several, those within 0.1 eV of that one were tested too, and some lower ones, as where its prefactor is large. Its rate adds the waiting time over any of them that lengthens the wait by a quarter or more in some method. An untested one may still be the slowest. A rate is along that one way, and counts no time in any minimum but the start. A hop's end may fall further. A single hop may be undone, so these aren't the activation energies of diffusion. Climbing-image nudged elastic bands (NEBs) ran towards the likeliest neighbouring minima. A saddle was sought at each hump, and any that converged was relaxed down both sides, until saddles, or NEBs with no hump, joined the two ends, or a few rounds had run. The lowest hops found are given, with each sort of end in turn. Rates are from harmonic transition-state theory with quantum modes and no thermal expansion, times Skodje and Truhlar's tunnelling factor for a parabolic barrier. A prefactor is one saddle's rate divided by exp(−barrier/kT), so it includes the zero-point energy, which the barrier leaves out. Every method's rate has r²SCAN's prefactor, in which any other mode within 15 cm⁻¹ of zero counts as 15. The modes are the whole cell's, at the lower cutoff. Structures and charges are r²SCAN's. In, Ga and Zn count as bonded to O within 2.65, 2.35 and 2.5 Å, and to H within 2.45, 2.2 and 2.25. A bond to O is broken or made if it passes that by 0.15 Å on both sides. Coordinates are in Å from the O, the vacant site, the H or the middle of two H.", "film's_making": "The film is modelled by 8 cubic, periodic and stoichiometric cells of 168 atoms, with no surface and no hydrogen of their own. A learned potential cooled each from a melt, at 10 K/ps from 1,900 to 700 K, at no pressure. r²SCAN relaxed the cells to zero pressure, though a cube keeps a shear stress of about 1 GPa, and aged them: it put a vacancy (neutral, and +2) or a proton at each O, or a hydride beside each metal atom, relaxed, undid that and relaxed again, and kept any form that was over 0.04 eV lower with no O–O or metal–metal bond. A wider search can still find lower ones. A sputtered or ALD film isn't made so, and its structure may differ.", "known_errors": "At 34 sites r²SCAN's search was repeated with twice the effort and another seed. Of their 50 lowest barriers, 37 stayed within 0.05 eV. The rest moved by a median of 24%, and three several-fold, mostly as the defect began in another form. At the full cutoff and with opposite finite differences, 12 hops' r²SCAN prefactors moved by 0.08 of a decade (root mean square; 20%), but the harmonic approximation itself wasn't tested. Converged again in cells eight times as large, in r²SCAN at the lower cutoff, 61 barriers moved by 0.10 eV (root mean square; 12% of their mean), and most where the defect rearranges the film widely. Nine more had saddles whose filled level lay over r²SCAN's conduction edge or within 0.3 eV of it, and at least four of those ionised. Even with their electrons kept at the defect, the nine fell by 25% on average (17% in HSE06 at those structures), and two by over 75%. At the same structures, 31 r²SCAN barriers differed in VASP by 0.05 eV (root mean square; 6%). Against the RPA at the same structures, 36 barriers of defects with H were on average 12% lower in r²SCAN, and 7 to 8% in HSE06 and DD-PBE0, while HISS's scattered by 12%. For 24 of bare vacancies, the root mean square difference was 5% in HSE06 and DD-PBE0, 10% in r²SCAN and 14% in HISS. ", "lab_check": "We found no measurement of single hops in a film, or of H⁻'s, so only H⁺'s long-range diffusion was tested. For H⁺ in crystalline In₂O₃, HSE06's diffusivity at 450 °C was 6 times the measured one, within our bar of 30 times, but its activation energy was 44% (0.21 eV) too high, which misses our bar of 25%. In amorphous InGaZnO₄, HSE06's diffusivity (a geometric mean of eight cells) was off from four measured ones by a factor of 12 (from the logarithms' root mean square), within the bar of 30, being about 12 times too low at 100 °C and 19 times too high at 400. Its activation energy was 54% (0.44 eV) over the slope through those four, which misses the bar of 25%, and the other methods' were 46 to 68% over. The search was widened after the first comparison, in which HSE06 had a factor of 14 and 61%. The four are from one study, by way of a later paper's figure, of films rich in H whose ratio we took to be 1:1:1, and don't lie on one line: deuterium's slope up to 200 °C is 0.89 eV, and H's from 300 °C is 1.29. In crystalline ZnO, where we set no bar as measured slopes disagree, HSE06's diffusivity at 300 °C was about 85 times two measured ones, which traps may lower. Models of films' anneals and transistors' drift that were built on like calculations have missed their tests against measurements.", "cell": {"atoms": "In24 Ga24 Zn24 O96", "side_Å": 12.84, "film's_density_g/cm³": 5.84}, "site": "cell 5, site 80, an O that was chosen at random, apart from its cell's others", "charges": [{"charge": "+1", "start": {"hydrogen_is": "a hydroxyl", "hydrogen": [{"nearest_O_Å": 0.991, "next_O_Å": 1.71, "between_those_O_Å": 2.64, "nearest_O's_metals": "Ga at 1.87 Å (4 O), In at 2.21 Å (6 O)", "Bader_charge_e": 0.6}]}, "search": "29 relaxations at neighbouring places, 52 NEBs and 63 saddles", "hops": [{"hop": "the proton moves to another O", "saddles_on_the_way": 3, "at_the_highest": "a rearrangement on the way", "H_moves_Å": [2.81], "film's_change": {"furthest_move": "Ga by 0.81 Å", "move_over_0.5_Å": "2 Ga and 4 O", "bonds_broken": "1 In–O, 2 Ga–O and 1 Zn–O", "bonds_made": "3 In–O and 2 Ga–O"}, "saddle": {"its_unstable_mode_moves_most": "O", "hydrogen": [{"nearest_O_Å": 0.972, "next_O_Å": 2.34, "between_those_O_Å": 2.84, "nearest_O's_metals": "Ga at 2.05 Å (4 O), In at 2.16 Å (5 O), In at 2.26 Å (6 O)", "Bader_charge_e": 0.59}], "moving_O's_metals": "Ga at 1.77 Å (4 O), Zn at 1.89 Å (4 O)", "atoms_within_3.5_Å_of_the_moving_O_xyz": "O 0.00 0.00 0.00; Ga 1.19 0.65 1.14; Zn -1.50 -0.03 -1.15; Ga 1.76 -1.65 -0.95; O -1.33 1.92 -1.66; O 1.75 -2.15 0.86; O 2.52 -0.11 -1.61; O 0.33 2.40 1.77; O 0.43 -2.23 -2.04; In -0.86 2.95 0.05; O -3.08 -0.17 0.40; Ga -2.42 -1.67 1.18; O 2.69 1.58 0.59; O 1.41 0.11 2.85; O -1.17 -1.62 2.50; H -0.34 2.21 2.45; O -2.05 -2.78 -0.25", "imaginary_wavenumber_cm⁻¹": 113}, "end": {"hydrogen_is": "a hydroxyl", "hydrogen": [{"nearest_O_Å": 0.965, "next_O_Å": 2.4, "between_those_O_Å": 2.81, "nearest_O's_metals": "In at 2.08 Å (6 O), In at 2.12 Å (6 O)", "Bader_charge_e": 0.57}]}, "end_over_the_start_eV": {"r²SCAN": -0.38, "HSE06": -0.25, "DD-PBE0": -0.24, "HISS": -0.17, "HSE06, relaxed": -0.24}, "barrier_eV": {"r²SCAN": 0.47, "HSE06": 0.59, "DD-PBE0": 0.61, "HISS": 0.71, "HSE06, relaxed": 0.6}, "barrier's_range_across_methods": {"eV": 0.24, "percent_of_their_mean": 40}, "zero-point_change_eV": -0.05, "rates": {"100 °C": {"prefactor_THz": 24.0, "log10_of_the_rate_per_second": {"r²SCAN": 7.0, "HSE06": 5.4, "DD-PBE0": 5.2, "HISS": 3.8, "HSE06, relaxed": 5.3}, "range_in_decades": 3.2, "H's_rate_over_D's": 0.9}, "250 °C": {"prefactor_THz": 21.0, "log10_of_the_rate_per_second": {"r²SCAN": 8.8, "HSE06": 7.6, "DD-PBE0": 7.5, "HISS": 6.5, "HSE06, relaxed": 7.6}, "range_in_decades": 2.3, "H's_rate_over_D's": 0.9}, "400 °C": {"prefactor_THz": 21.0, "log10_of_the_rate_per_second": {"r²SCAN": 9.8, "HSE06": 8.9, "DD-PBE0": 8.8, "HISS": 8.0, "HSE06, relaxed": 8.8}, "range_in_decades": 1.8, "H's_rate_over_D's": 0.9}}}, {"hop": "the proton moves to another O", "saddles_on_the_way": 2, "at_the_highest": "H turns on its O", "H_moves_Å": [2.93], "film's_change": {"furthest_move": "In by 0.37 Å", "bonds_made": "1 In–O"}, "saddle": {"its_unstable_mode_moves_most": "H", "hydrogen": [{"nearest_O_Å": 0.964, "next_O_Å": 2.29, "between_those_O_Å": 3.07, "nearest_O's_metals": "Ga at 1.88 Å (4 O), In at 2.19 Å (6 O)", "Bader_charge_e": 0.53}], "atoms_within_3.5_Å_of_the_moving_H_xyz": "H 0.00 0.00 0.00; O -0.55 -0.09 -0.78; Zn 1.84 -0.01 0.85; Ga -2.01 -1.03 -0.06; O 0.61 -1.28 1.80; O 0.69 1.46 1.77; In -0.98 1.87 -1.67; O 2.45 -0.70 -0.88; O -2.39 -0.02 1.48; In -0.68 0.11 2.75; O -1.94 2.43 0.16; O -1.58 -2.74 0.25; Zn 2.19 0.55 -2.33; O 0.75 1.70 -2.92", "imaginary_wavenumber_cm⁻¹": 311}, "end": {"hydrogen_is": "a hydroxyl", "hydrogen": [{"nearest_O_Å": 0.982, "next_O_Å": 1.84, "between_those_O_Å": 2.7, "nearest_O's_metals": "Ga at 1.92 Å (4 O), In at 2.22 Å (6 O), Zn at 2.29 Å (5 O)", "Bader_charge_e": 0.6}]}, "end_over_the_start_eV": {"r²SCAN": 0.42, "HSE06": 0.46, "DD-PBE0": 0.46, "HISS": 0.49, "HSE06, relaxed": 0.46}, "barrier_eV": {"r²SCAN": 0.71, "HSE06": 0.8, "DD-PBE0": 0.8, "HISS": 0.83, "HSE06, relaxed": 0.79}, "barrier's_range_across_methods": {"eV": 0.12, "percent_of_their_mean": 16}, "zero-point_change_eV": -0.02, "rates": {"100 °C": {"prefactor_THz": 9.6, "log10_of_the_rate_per_second": {"r²SCAN": 3.4, "HSE06": 2.2, "DD-PBE0": 2.2, "HISS": 1.7, "HSE06, relaxed": 2.3}, "range_in_decades": 1.7, "H's_rate_over_D's": 1.3}, "250 °C": {"prefactor_THz": 9.5, "log10_of_the_rate_per_second": {"r²SCAN": 6.1, "HSE06": 5.3, "DD-PBE0": 5.3, "HISS": 5.0, "HSE06, relaxed": 5.3}, "range_in_decades": 1.2, "H's_rate_over_D's": 1.2}, "400 °C": {"prefactor_THz": 9.8, "log10_of_the_rate_per_second": {"r²SCAN": 7.7, "HSE06": 7.0, "DD-PBE0": 7.0, "HISS": 6.8, "HSE06, relaxed": 7.1}, "range_in_decades": 0.9, "H's_rate_over_D's": 1.2}}}, {"hop": "the proton moves to another O", "saddles_on_the_way": 2, "H_moves_Å": [3.16], "film's_change": {"furthest_move": "O by 0.71 Å", "move_over_0.5_Å": "1 O", "bonds_made": "2 In–O"}, "saddle": {"its_unstable_mode_moves_most": "H", "hydrogen": [{"nearest_O_Å": 1.214, "next_O_Å": 1.27, "between_those_O_Å": 2.49, "nearest_O's_metals": "Ga at 1.88 Å (4 O), Ga at 2.00 Å (5 O), In at 2.22 Å (6 O)", "Bader_charge_e": 0.61}], "atoms_within_3.5_Å_of_the_moving_H_xyz": "H 0.00 0.00 0.00; O 0.72 0.93 0.28; O -0.78 -0.94 -0.36; Ga 1.08 1.50 -1.48; Ga 0.34 -2.40 0.17; O 1.95 -1.59 0.05; O -0.69 1.35 -2.04; In -2.51 -0.22 0.82; O -1.29 0.77 2.21; Ga -0.16 2.22 1.53; In 2.47 0.15 1.41; In -1.21 -0.56 -2.56; O -0.06 -2.26 2.01; O -1.64 2.85 0.33; O -3.09 0.47 -1.09; O 2.51 0.60 -2.20; O 1.23 0.95 3.05", "imaginary_wavenumber_cm⁻¹": 920}, "end": {"hydrogen_is": "a hydroxyl", "hydrogen": [{"nearest_O_Å": 0.998, "next_O_Å": 1.82, "between_those_O_Å": 2.82, "nearest_O's_metals": "Ga at 1.96 Å (4 O), In at 2.30 Å (5 O), In at 2.37 Å (5 O)", "Bader_charge_e": 0.61}]}, "end_over_the_start_eV": {"r²SCAN": 0.63, "HSE06": 0.67, "DD-PBE0": 0.68, "HISS": 0.72, "HSE06, relaxed": 0.67}, "barrier_eV": {"r²SCAN": 0.86, "HSE06": 0.94, "DD-PBE0": 0.97, "HISS": 1.08, "HSE06, relaxed": 0.95}, "barrier's_range_across_methods": {"eV": 0.22, "percent_of_their_mean": 22}, "zero-point_change_eV": -0.14, "rates": {"100 °C": {"prefactor_THz": 650.0, "log10_of_the_rate_per_second": {"r²SCAN": 3.2, "HSE06": 2.1, "DD-PBE0": 1.7, "HISS": 0.2, "HSE06, relaxed": 2.0}, "range_in_decades": 2.9, "H's_rate_over_D's": 4.1}, "250 °C": {"prefactor_THz": 190.0, "log10_of_the_rate_per_second": {"r²SCAN": 6.0, "HSE06": 5.2, "DD-PBE0": 5.0, "HISS": 3.9, "HSE06, relaxed": 5.2}, "range_in_decades": 2.1, "H's_rate_over_D's": 2.8}, "400 °C": {"prefactor_THz": 100.0, "log10_of_the_rate_per_second": {"r²SCAN": 7.5, "HSE06": 6.9, "DD-PBE0": 6.8, "HISS": 5.9, "HSE06, relaxed": 6.9}, "range_in_decades": 1.6, "H's_rate_over_D's": 2.2}}}]}, {"charge": "−1", "start": {"hydrogen_is": "H on metal", "hydrogen": [{"nearest_O_Å": 2.686, "its_metals": "In at 1.92 Å (5 O), In at 1.97 Å (5 O)", "Bader_charge_e": -0.45}]}, "search": "22 relaxations at neighbouring places, 16 NEBs and 17 saddles", "ionising": "It can give electrons to the conduction band, as it becomes a hydroxyl. In r²SCAN the lowest such way found has its top 1.41 eV over the start. That is only an upper bound, and has no rate, since the band lies well over its true edge at this k-point.", "hops": [{"hop": "H moves among the metals", "saddles_on_the_way": 1, "H_moves_Å": [2.86], "film's_change": {"furthest_move": "O by 0.94 Å", "move_over_0.5_Å": "2 O and 1 In", "bonds_broken": "1 In–O and 1 Zn–O", "bonds_made": "3 In–O and 1 Zn–O"}, "saddle": {"its_unstable_mode_moves_most": "H", "hydrogen": [{"nearest_O_Å": 2.44, "its_metals": "Zn at 1.70 Å (3 O), In at 2.38 Å (5 O)", "Bader_charge_e": -0.49}], "atoms_within_3.5_Å_of_the_moving_H_xyz": "H 0.00 0.00 0.00; Zn -0.48 1.61 0.21; In 0.83 0.13 -2.23; Ga -0.40 -0.48 2.32; O 0.98 1.97 -1.05; O -0.84 -1.94 1.22; O -0.05 -1.70 -1.76; Zn 0.70 -2.37 0.01; O -1.20 1.15 2.02; In -2.07 -1.75 -0.57; O 1.44 0.27 2.72; O -3.22 -0.17 0.21; O -2.04 2.54 -0.50; Zn 2.81 1.73 -0.29; O 2.53 -2.02 0.69; O 2.87 0.14 -1.83", "imaginary_wavenumber_cm⁻¹": 151}, "end": {"hydrogen_is": "H on metal", "hydrogen": [{"nearest_O_Å": 2.411, "its_metals": "Ga at 1.66 Å (4 O), Zn at 1.96 Å (4 O)", "Bader_charge_e": -0.46}]}, "end_over_the_start_eV": {"r²SCAN": 0.32, "HSE06": 0.25, "DD-PBE0": 0.23, "HISS": 0.16, "HSE06, relaxed": 0.29}, "barrier_eV": {"r²SCAN": 0.72, "HSE06": 0.63, "DD-PBE0": 0.6, "HISS": 0.49, "HSE06, relaxed": 0.67}, "barrier's_range_across_methods": {"eV": 0.23, "percent_of_their_mean": 37}, "zero-point_change_eV": 0.06, "rates": {"100 °C": {"prefactor_THz": 0.23, "log10_of_the_rate_per_second": {"r²SCAN": 1.7, "HSE06": 2.9, "DD-PBE0": 3.2, "HISS": 4.7, "HSE06, relaxed": 2.3}, "range_in_decades": 3.1, "H's_rate_over_D's": 1.2}, "250 °C": {"prefactor_THz": 0.3, "log10_of_the_rate_per_second": {"r²SCAN": 4.6, "HSE06": 5.4, "DD-PBE0": 5.7, "HISS": 6.8, "HSE06, relaxed": 5.0}, "range_in_decades": 2.2, "H's_rate_over_D's": 1.2}, "400 °C": {"prefactor_THz": 0.34, "log10_of_the_rate_per_second": {"r²SCAN": 6.2, "HSE06": 6.8, "DD-PBE0": 7.0, "HISS": 7.9, "HSE06, relaxed": 6.5}, "range_in_decades": 1.7, "H's_rate_over_D's": 1.1}}}, {"hop": "from H on metal to a hydroxyl", "saddles_on_the_way": 2, "H_moves_Å": [1.99], "film's_change": {"furthest_move": "In by 1.00 Å", "move_over_0.5_Å": "1 In and 1 Zn", "bonds_broken": "2 In–O, 1 Ga–O and 1 Zn–O"}, "saddle": {"its_unstable_mode_moves_most": "H", "hydrogen": [{"nearest_O_Å": 1.483, "its_metals": "In at 1.98 Å (3 O), In at 2.07 Å (5 O)", "Bader_charge_e": -0.05}], "atoms_within_3.5_Å_of_the_moving_H_xyz": "H 0.00 0.00 0.00; O 0.99 1.09 0.16; In -1.32 -1.46 0.23; In 1.11 -0.91 -1.49; Zn 0.05 1.92 1.73; O -1.70 2.02 0.67; O 0.42 0.78 -2.61; Zn 0.90 2.30 -1.35; O -0.39 -2.25 2.02; Zn 2.91 0.94 0.73; O 0.70 -2.94 -1.09; O -0.79 0.58 3.08; O 3.07 -0.53 -0.88; O -2.95 -0.67 1.28", "imaginary_wavenumber_cm⁻¹": 1080}, "end": {"hydrogen_is": "a hydroxyl", "hydrogen": [{"nearest_O_Å": 0.978, "next_O_Å": 2.54, "between_those_O_Å": 2.79, "nearest_O's_metals": "Zn at 1.97 Å (4 O), Zn at 2.01 Å (5 O), Zn at 2.09 Å (5 O)", "Bader_charge_e": 0.52}], "trapped_electrons": {"of_the_highest_filled_level": "In with 3 O has 20% (and gains 0.73 e), In with 4 O has 10% (and gains 0.39 e)", "closest_of_those_metals": "In–In at 2.83 Å, against 3.89 in the perfect film"}}, "end_over_the_start_eV": {"r²SCAN": -0.01, "HSE06": -0.18, "DD-PBE0": -0.17, "HISS": -0.13, "HSE06, relaxed": -0.13}, "barrier_eV": {"r²SCAN": 0.94, "HSE06": 0.91, "DD-PBE0": 0.93, "HISS": 1.03, "HSE06, relaxed": 0.95}, "barrier's_range_across_methods": {"eV": 0.12, "percent_of_their_mean": 12}, "zero-point_change_eV": -0.05, "rates": {"100 °C": {"prefactor_THz": 52.0, "log10_of_the_rate_per_second": {"r²SCAN": 1.0, "HSE06": 1.5, "DD-PBE0": 1.1, "HISS": -0.1, "HSE06, relaxed": 0.8}, "range_in_decades": 1.6, "H's_rate_over_D's": 2.7}, "250 °C": {"prefactor_THz": 26.0, "log10_of_the_rate_per_second": {"r²SCAN": 4.4, "HSE06": 4.7, "DD-PBE0": 4.4, "HISS": 3.5, "HSE06, relaxed": 4.2}, "range_in_decades": 1.1, "H's_rate_over_D's": 1.9}, "400 °C": {"prefactor_THz": 20.0, "log10_of_the_rate_per_second": {"r²SCAN": 6.3, "HSE06": 6.5, "DD-PBE0": 6.3, "HISS": 5.6, "HSE06, relaxed": 6.1}, "range_in_decades": 0.9, "H's_rate_over_D's": 1.7}}}]}], "note_on_the_runs": "A run of rough relaxations has up to four, with the time of all and the steps of the longest.", "run_times": ["rough r²SCAN relaxations of a search, in our DFT code, 14 runs (169 atoms): 127 to 446 s each on 8 vCPUs (AMD EPYC).", "rough r²SCAN bands, with their saddles and descents, in our DFT code, 68 runs (169 atoms): 132 to 2,697 s each on 8 vCPUs (AMD EPYC, Intel Xeon).", "r²SCAN saddle search and single point, in our DFT code, 6 runs (169 atoms): 200 to 375 s each on 8 vCPUs (AMD EPYC).", "single points in HSE06, DD-PBE0, HISS, with the search for lower states, in our DFT code, 10 runs (169 atoms): 37 to 80 s each on one H200.", "HSE06 saddle search and single point, in our DFT code, 5 runs (169 atoms): 28 to 64 s each on one H200.", "r²SCAN relaxation and single point, in our DFT code, 5 runs (169 atoms): 197 to 277 s each on 8 vCPUs (AMD EPYC).", "HSE06 relaxation and single point, in our DFT code (169 atoms): 26 s on one H100.", "the whole cell's rough r²SCAN force constants, by finite differences, in our DFT code, 6 runs (169 atoms): 167 to 187 s each on one H200.", "the whole cell's rough r²SCAN force constants, by finite differences, in our DFT code, 2 runs (169 atoms): 198 to 235 s each on one H100.", "HSE06 relaxation and single point, in our DFT code, 4 runs (169 atoms): 22 to 42 s each on one H200.", "single points in r²SCAN, HSE06, DD-PBE0, HISS, with the search for lower states, in our DFT code, 2 runs (169 atoms): 51 to 58 s each on one H100."]}